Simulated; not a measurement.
{"formula": "Ga", "space_group": "P-1", "property": "relaxed structure and formation energy", "method": {"name": "r²SCAN", "program": "dft", "known_error": "On elements in our tests, it missed measured volumes by 1.5% on average. Its competing phases and elements may have used any of our builds. Put on one zero, their energies agreed within 0.13 meV per atom in nine of ten, but about one magnetic run in fifty ended in another state."}, "notes": ["A learned potential took the relaxation's first steps, and DFT finished it. No distortion of lower symmetry was looked for, except any that an order of spins or orbitals brings, so the crystal may be unstable against one.", "The hull is built from a list of measured and predicted phases of these elements, in the same method. Most of those were relaxed by a learned potential and then loosely by DFT, which in a few left the potential's cell as it was.", "The states at the Fermi level are averaged over about 0.1 eV.", "A label such as Ga1 counts that element's sites, in the structure's order."], "caution": "Some of these results are doubtful; see the notes after them.", "structure": {"cell": {"a": 2.766, "b": 4.177, "c": 5.495, "alpha": 104.5, "beta": 102.66, "gamma": 109.94}, "sites": [["Ga", "1a", 0, 0, 0], ["Ga", "2i", 0.4733, 0.3037, 0.6616]], "relaxed_in": "r²SCAN", "before_relaxation": {"source": "a calculated one from the Alexandria database", "space_group": "P-1", "cell": {"a": 2.846, "b": 4.823, "c": 4.837, "alpha": 112.35, "beta": 102.37, "gamma": 102.17}, "sites": [["Ga", "1a", 0, 0, 0], ["Ga", "2i", 0.4841, 0.324, 0.6745]]}}, "values": {"formation_energy_eV_per_atom": 0.088, "energy_above_hull_meV_per_atom": 88, "cohesive_energy_eV_per_atom": 2.75, "band_gap_eV": 0.0, "states_at_fermi_level_per_eV_per_atom": 0.34, "unenhanced_sommerfeld_coefficient_mJ_per_K2_per_mol_of_atoms": 0.8, "density_g_per_cm3": 6.38, "volume_Å3_per_atom": 18.15, "magnetic_order": "none", "dimensions_of_bonding": 3, "is_polar": false, "nearest_neighbours_Å": {"Ga–Ga": 2.69}, "neighbours": {"Ga1": "8 Ga at 2.69 to 2.91 Å", "Ga2": "8 Ga at 2.69 to 2.91 Å"}}, "measured": ["Measured on Ga (Cmce): Sommerfeld coefficient 0.6 mJ/(K² mol of atoms).", "Measured on Ga (orthorhombic, Cmce): Sommerfeld coefficient 0.6 mJ/(K²·mol of atoms).", "Measured on Ga (Cmce): band gap 0 eV (a metal, no gap).", "Measured on Ga (Cmce): cohesive energy 277 kJ/mol (atomisation enthalpy).", "Measured on Ga (orthorhombic, Cmce): cohesive energy 2.81 eV per atom.", "Measured on Ga (Cmce): cohesive energy 66 kcal/mol (298 K).", "Measured on Ga (complex, Cmce): density 5.91 g/cm³ (298 K).", "Measured on Ga (Cmcm): volume 18.63 Å³/atom (220 K, diffraction).", "Measured on Ga (Cmcm): volume 18.68 Å³/atom (257 K, diffraction)."], "notes_on_the_results": {"notes": ["The crystal's relaxation moved far from the starting structure.", "The formation energy is relative to α-Ga.", "Another structure of this formula, a measured one (COD 9008085) in space group Cmce, lies 87 meV per atom below the crystal. That structure has a formation energy of 0.001 eV per atom and 19.2 Å³ per atom, and is listed with 4 atoms in its primitive cell. On its own mesh of k-points, that structure's gap is zero in r²SCAN.", "No moments survive from a start with parallel spins."]}, "run_times": {"relaxation_and_ground_state": ["The learned potential PET-MAD, first guess at the structure, which DFT may not use (3 atoms): 14 s on 4 vCPUs (AMD EPYC).", "r²SCAN single point (3 atoms, 200 k-points, spin-polarised): 5 s on 4 vCPUs (AMD EPYC).", "r²SCAN relaxation, 2 runs (3 atoms): 19 s (4,368 k-points, 2 steps) and 20 s (784 k-points, 16 steps) on 16 vCPUs (Intel Xeon).", "r²SCAN relaxation, unconverged (3 atoms, 4,368 k-points, 30 steps): 2.4 min on 16 vCPUs (Intel Xeon).", "r²SCAN single point with band energies (3 atoms, 960 k-points, bands at 2,114 k-points): 10 s on 16 vCPUs (Intel Xeon).", "Together these used 53 vCPU-minutes."]}}